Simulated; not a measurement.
{"formula": "AgSbS2", "space_group": "C2/c", "property": "Seebeck coefficient against doping and temperature", "of": {"carriers": "electrons"}, "method": {"name": "Boltzmann equation at a constant relaxation time, on r²SCAN's bands with spin–orbit coupling", "program": "The DFT code and BoltzTraP2 26.3.1", "known_error": "In our only tests with gaps over 1 eV in r²SCAN, on three oxides and TiCoSb, whose gaps reach 2.2 eV, it fell short of all 14 measured coefficients, typically by a third. Our checks add no k-points between the lines that a note describes, so a value can occasionally be off by several times what they show, above all where many bands cross near an edge, as in a supercell."}, "notes": ["Each mass is that of one parabolic band with as many electrons and the same conductivity or Seebeck coefficient.", "While one sign of carrier conducts, the coefficient depends on how the relaxation time changes with energy, and not on its length. The second set of values has scattering in proportion to the density of states, which in doped crystals missed measurements by more, nearly always falling short, and sometimes had the wrong sign.", "The highest power factor is sought among the dopings of 10¹⁷ to 10²¹ per cm³ that give the coefficient the carriers' own sign, and leave the Fermi level within 0.5 eV of the gap.", "Doping only moves the Fermi level in the static crystal's bands, which is crude at 10²¹ per cm³. Phonon drag and polarons are left out, and whether the crystal can be so doped or so heated isn't calculated.", "The remaining notes are on the crystal's structure and ground state.", "r²SCAN puts Cu's and Ag's filled d levels too high, so such a compound's gap is typically 0.6 to 1.1 eV too narrow, and can close."], "caution": "Some of these results are doubtful; see the notes after them.", "values": {"net_doping_per_cm3": [1e+18, 1e+19, 1e+20, 1e+21], "seebeck_coefficient_microvolt_per_K": {"300 K": [-525, -329, -151, -26], "600 K": [-612, -414, -222, -61], "900 K": [-660, -462, -267, -95]}, "seebeck_coefficient_with_scattering_by_density_of_states_microvolt_per_K": {"300 K": [-466, -271, -107, 14], "600 K": [-564, -367, -180, -9], "900 K": [-612, -414, -219, -36]}, "seebeck_coefficient_by_axis_microvolt_per_K": {"best conducting": {"300 K": [-533, -337, -157, -28], "600 K": [-618, -420, -226, -65], "900 K": [-665, -467, -271, -101]}, "second": {"300 K": [-526, -331, -153, -21], "600 K": [-613, -416, -222, -48], "900 K": [-654, -457, -260, -75]}, "third": {"300 K": [-479, -281, -93, -97], "600 K": [-560, -362, -173, -156], "900 K": [-654, -459, -275, -191]}}, "conductivity_over_relaxation_time_1e18_per_ohm_m_s": {"300 K": [0.037, 0.37, 3.5, 24], "600 K": [0.032, 0.32, 3.0, 22], "900 K": [0.027, 0.27, 2.6, 19]}, "conductivity_over_relaxation_time_by_axis_1e18_per_ohm_m_s": {"best conducting": {"300 K": [0.055, 0.55, 5.3, 38], "600 K": [0.049, 0.49, 4.8, 35], "900 K": [0.043, 0.43, 4.2, 32]}, "second": {"300 K": [0.047, 0.47, 4.4, 32], "600 K": [0.041, 0.41, 3.9, 28], "900 K": [0.035, 0.34, 3.3, 23]}, "third": {"300 K": [0.01, 0.099, 0.71, 1.7], "600 K": [0.0056, 0.055, 0.45, 2.5], "900 K": [0.0041, 0.041, 0.37, 3.1]}}, "undoped_seebeck_coefficient_microvolt_per_K": {"900 K": -348}, "undoped_seebeck_coefficient_with_scattering_by_density_of_states_microvolt_per_K": {"900 K": -771}, "undoped_seebeck_coefficient_by_axis_microvolt_per_K": {"best conducting": {"900 K": null}, "second": {"900 K": null}, "third": {"900 K": 341}}, "undoped_conductivity_over_relaxation_time_1e18_per_ohm_m_s": {"900 K": 0.00076}, "undoped_conductivity_over_relaxation_time_by_axis_1e18_per_ohm_m_s": {"best conducting": {"900 K": 0.001}, "second": {"900 K": 0.001}, "third": {"900 K": 0.00024}}, "undoped_carriers_of_each_sign_per_cm3": {"900 K": 1.9e+16}, "fermi_level_above_the_conduction_band_bottom_eV": {"300 K": [-0.09, -0.03, 0.05, 0.25], "600 K": [-0.25, -0.13, 0.01, 0.23], "900 K": [-0.42, -0.24, -0.05, 0.2]}, "conductivity_mass_in_electron_masses": {"300 K": [0.75, 0.76, 0.82, 1.2], "600 K": [0.89, 0.89, 0.93, 1.3], "900 K": [1.0, 1.0, 1.1, 1.5]}, "seebeck_mass_in_electron_masses": {"300 K": [1.3, 1.3, 1.3, 0.87], "600 K": [1.3, 1.3, 1.2, 1.0], "900 K": [1.2, 1.2, 1.2, 1.1]}, "highest_power_factor_over_relaxation_time_1e10_W_per_m_K2_s": {"300 K": 7.9, "600 K": 16, "900 K": 23}, "doping_at_that_power_factor_per_cm3": {"300 K": 1e+20, "600 K": 2e+20, "900 K": 3e+20}, "seebeck_coefficient_at_that_power_factor_microvolt_per_K": {"300 K": -143, "600 K": -167, "900 K": -171}, "gap_of_these_bands_eV": 1.57}, "structure": {"cell": {"a": 12.796, "b": 4.627, "c": 13.274, "beta": 98.65}, "sites": [["Ag", "4a", 0, 0, 0], ["Ag", "4e", 0, 0.4918, 0.25], ["Sb", "8f", 0.2451, 0.0244, 0.8722], ["S", "8f", 0.1087, 0.3075, 0.4142], ["S", "8f", 0.1439, 0.1522, 0.699]], "relaxed_in": "r²SCAN", "starting_structure": "a measured one from the Crystallography Open Database"}, "ground_state": {"method": "r²SCAN", "program": "dft", "energy_above_hull_meV_per_atom": 0, "magnetic_order": "none"}, "notes_on_the_results": {"notes": ["The bands have a gap of 1.57 eV, against a gap of 1.60 eV without spin–orbit coupling.", "The sums count the calculated bands' states within 1.2 eV of the band edges, with BoltzTraP2's limit on the Fermi function's argument (fd._FD_XMAX) set to 60. For the second set, our script finds the mean squared velocity at each energy in bins of 0.005 meV, on up to eight randomly shifted k-meshes.", "BoltzTraP2 interpolated the bands from 1,596 k-points that symmetry leaves distinct, and misses further points near the edges by about 1 meV. The crystal's lattice planes lie up to 13.1 Å apart, so each k-point near a band edge was put on a line of 16 across the zone, at right angles to those planes. As a check, the sums were repeated with lines of half as many, and with a Fourier series that is smoother from one line to the next, each time with other random shifts. That changes the given tables of Seebeck coefficients and conductivities by 4% or less, with a coefficient's size taken as at least 86 μV/K and at most 500. Any that it changes by over 5%, or doesn't give, is null, as is an axis's coefficient wherever its conductivity is. So is any mass or power factor that rests on one, or itself changes by over 10%, or whose best doping isn't settled.", "The undoped values hang on the gap, and the coefficient above all on the assumption that electrons and holes have the same relaxation time. At 900 K they hold only for a perfect crystal, since a real one's defects can outnumber so few carriers. At 300 and 600 K so few carriers cross the gap that they aren't given.", "The values without an axis are for grains of all orientations side by side. In so low a symmetry the axes are the conductivity's principal ones, which are found anew at each doping and temperature. It can conduct under 5% as well along the third as it does at best, so the coefficient there is of little use.", "The remaining notes are on the crystal's structure and ground state.", "Learned potentials relaxed some other structures of this formula and put them higher, and DFT didn't calculate them, so one may still be lower."]}, "run_times": {"this_property": ["r²SCAN+SOC single point with band energies, 10 runs (16 atoms, 30 k-points): from 36 s (bands at 35 k-points) to 21 min (bands at 209 k-points) on 16 vCPUs, summing to 45 min.", "BoltzTraP2, band interpolation and Boltzmann transport, 3 runs (16 atoms, 15 bands): from 19 s (804 irreducible k-points) to 43 s (1,596 irreducible k-points) on 4 vCPUs (AMD EPYC), summing to 1.7 min.", "Together these used 12 vCPU-hours."]}}